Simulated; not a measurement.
{"formula": "PbFeCr2F8", "space_group": "P-1", "property": "band gap", "method": {"name": "HSE06, without phonons or spin–orbit coupling, but for the values that name the coupling", "program": "dft", "known_error": "In our tests on 44 magnetic insulators of 3d metals, HSE06 missed the measured gap, mostly an edge of absorption, by 0.7 eV on average, and was usually too wide."}, "notes": ["The least direct gap is taken within one spin.", "Excitations within a partly filled d shell can absorb light far below this gap.", "That is with the moments along c, and is only an estimate, since a magnet's band edges may be other states in the two methods.", "Coordinates of k are in the reciprocal axes of the conventional cell.", "The remaining notes are on the crystal's structure and ground state.", "r²SCAN+U can choose the wrong magnetic order, or give one to a crystal that really has none."], "caution": "The crystal's structure or ground state is in some doubt; see the notes after the results.", "structure": {"cell": {"a": 4.429, "b": 5.032, "c": 7.584, "alpha": 84.54, "beta": 90.97, "gamma": 86.9}, "sites": [["Pb", "1a", 0, 0, 0], ["Fe", "1b", 0, 0, 0.5], ["Cr", "2i", 0.477, 0.4959, 0.2768], ["F", "2i", 0.1379, 0.7593, 0.3005], ["F", "2i", 0.1739, 0.7626, 0.7355], ["F", "2i", 0.3374, 0.259, 0.4798], ["F", "2i", 0.4304, 0.2719, 0.9354]], "relaxed_in": "r²SCAN+U (U = 2.5 eV on Fe and 1 eV on Cr)", "starting_structure": "a calculated one from the Alexandria database"}, "values": {"band_gap_eV": 2.92, "gap_type": "between opposite spins", "valence_top_at": "zone-boundary point k = (0.5, 0.5, 0)", "conduction_bottom_at": "zone-boundary point k = (0, 0.5, 0)", "least_direct_gap_eV": 3.19, "least_direct_gap_at": "zone-boundary point k = (0, 0.5, 0)", "band_gap_with_spin_orbit_eV": 2.64, "sizes_of_the_largest_moments_within_atomic_spheres_μB": {"Fe": 3.48, "Cr": 3.07}}, "ground_state": {"method": "r²SCAN+U", "program": "dft", "energy_above_hull_meV_per_atom": 93, "band_gap_eV": 2.1, "band_gap_with_spin_orbit_eV": 1.82, "magnetic_order": "ferrimagnetic", "kind_of_order_is_decided_in_this_method": false}, "notes_on_the_results": {"notes": ["The valence top is in the majority spin, and the conduction bottom in the other.", "The gap with spin–orbit coupling is HSE06's, less the 0.28 eV that the coupling takes from the gap in r²SCAN+U on this structure.", "The remaining notes are on the crystal's structure and ground state.", "The crystal's relaxation moved far from the starting structure.", "The lowest calculated mixture of competing phases rests on the fitted energy of Fe, with which that metal's compounds are usually off by 0.1 eV for each of its atoms, and seldom by over 0.3. Alloys and other metal-rich compounds of Fe are left out in r²SCAN+U, and one of them might lower the mixture.", "The magnetic order is undecided, since the lowest states are too close to rank with confidence.", "The gap depends on the order: in r²SCAN+U and on the same k-points, another state, with opposed spins and no net moment, has a gap that is 0.14 eV wider."]}, "run_times": {"this_property": ["HSE06 single point with band energies (12 atoms, 60 k-points, bands at 8 k-points, spin-polarised): 55 s on 16 vCPUs (AMD EPYC)."]}}